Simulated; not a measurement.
{"formula": "Pd5Te", "space_group": "C2/m", "property": "electric field gradients and quadrupole couplings", "method": {"name": "r²SCAN", "program": "our DFT code", "known_error": "In our tests on 74 crystals, 83 quadrupole couplings of various elements lay typically 10% from the measured ones, and within 25% four times in five, though small ones can be far off."}, "notes": ["The gradients are for atoms at rest. Vzz is the tensor's principal value of largest size. A coupling is the size of eQVzz/h, for the isotope's tabulated quadrupole moment Q (Stone, IAEA, INDC(NDS)-0833, 2021). A site's number counts its element's sites in the structure's order.", "Spin–orbit coupling is left out, which can move the gradients at and beside Te. In our tests it moved some heavy elements' by next to nothing, and Bi's in Bi₂Se₃ by over half."], "caution": "Some of these results are doubtful; see the notes after them.", "structure": {"cell": {"a": 5.703, "b": 7.963, "c": 8.637, "beta": 96.82}, "sites": [["Pd", "4g", 0, 0.1981, 0], ["Pd", "4i", 0.2578, 0, 0.5137], ["Pd", "4i", 0.3336, 0, 0.8524], ["Pd", "8j", 0.0233, 0.2393, 0.6678], ["Te", "4i", 0.2334, 0, 0.2095]], "relaxed_in": "r²SCAN", "starting_structure": "a calculated one, made by putting other elements into a structure from the Materials Project or the Crystallography Open Database and relaxing it with the learned potential PET-OMat"}, "values": {"sites": {"Pd1": {"Vzz_1e21_V_per_m2": -4.62, "asymmetry": 0.8, "Vzz_axis": "at 80° to its shortest bond (to Te)", "isotope": "105Pd", "quadrupole_coupling_size_MHz": 73.7, "highest_NQR_line_MHz": 20.1}, "Pd2": {"Vzz_1e21_V_per_m2": 4.93, "asymmetry": 0.05, "Vzz_axis": "along its bonds to Pd and Te", "isotope": "105Pd", "quadrupole_coupling_size_MHz": 78.6, "highest_NQR_line_MHz": 23.6}, "Pd3": {"Vzz_1e21_V_per_m2": 6.07, "asymmetry": 0.36, "Vzz_axis": "towards a neighbouring Te", "isotope": "105Pd", "quadrupole_coupling_size_MHz": 96.9, "highest_NQR_line_MHz": 28.4}, "Pd4": {"Vzz_1e21_V_per_m2": 5.81, "asymmetry": 0.7, "Vzz_axis": "at 22° to its shortest bond (to Te)", "isotope": "105Pd", "quadrupole_coupling_size_MHz": 92.8, "highest_NQR_line_MHz": 25.8}, "Te": {"Vzz_1e21_V_per_m2": 3.61, "asymmetry": 0.55}}}, "ground_state": {"method": "r²SCAN", "program": "our DFT code", "energy_above_hull_meV_per_atom": 0, "magnetic_order": "none"}, "notes_on_the_results": {"notes": ["By Löwdin's projections, Pd2's d orbitals hold 9.39 electrons, and dxy + dx²−y² − (dxz + dyz)/2 − dz² is +0.10, with z along the axis of Vzz; Pd3's d orbitals hold 9.43 electrons, and dxy + dx²−y² − (dxz + dyz)/2 − dz² is +0.14, with z along the axis of Vzz; Pd4's d orbitals hold 9.39 electrons, and dxy + dx²−y² − (dxz + dyz)/2 − dz² is +0.12, with z along the axis of Vzz. These counts move charge from anions to cations, so they compare only between sites with like neighbours, and to about 0.03 electron. A positive imbalance makes Vzz more positive, but uneven p orbitals, which aren't counted, often outweigh it.", "The gradient at Pd1, Pd2, Pd3 and Pd4 is what is left of large parts that cancel. In our repeats of gradients over 0.3 × 10²¹ V/m² that passed our other checks, our DFT code's and VASP's sizes differed by over a quarter at 3 of 36 sites of Pd and 12 of 55 of Pt.", "At Te, a coarser mesh of k-points may change the gradient by up to a quarter, or by 0.04 × 10²¹ V/m² where it is small.", "Where the asymmetry is near 1, Vzz's sign and axis say little.", "The remaining notes are on the crystal's structure and ground state.", "An estimate puts this formula's other structure higher. It rests on a stored DFT result in VASP's r²SCAN, shifted by a fit to the scale of our DFT code's r²SCAN. Only the shift depends on a structure that a learned potential relaxed."]}, "run_times": {"this_property": ["Our DFT code, r²SCAN single point with electric field gradients, 2 runs (12 atoms): 19 s (486 k-points) and 27 s (960 k-points) on 16 vCPUs (AMD EPYC).", "Our DFT code, r²SCAN single point (12 atoms, 486 k-points): 37 s on 16 vCPUs (AMD EPYC).", "Together these used 22 vCPU-minutes."]}}